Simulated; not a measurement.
{"formula": "Ni2W(CN)8", "space_group": "I4/mcm", "property": "electric field gradients and quadrupole couplings", "method": {"name": "r²SCAN", "program": "our DFT code", "known_error": "In our tests on 74 crystals, 83 quadrupole couplings of various elements lay typically 10% from the measured ones, and within 25% four times in five, though small ones can be far off."}, "notes": ["The gradients are for atoms at rest. Vzz is the tensor's principal value of largest size. A coupling is the size of eQVzz/h, for the isotope's tabulated quadrupole moment Q (Stone, IAEA, INDC(NDS)-0833, 2021).", "Spin–orbit coupling is left out, which can move the gradients at and beside W. In our tests it moved some heavy elements' by next to nothing, and Bi's in Bi₂Se₃ by over half.", "The gradient at Ni is less sure than the known error says. In our repeats of gradients over 0.3 × 10²¹ V/m² that passed our other checks, our DFT code's and VASP's sizes differed by over a quarter at 17 of 48 sites of Ni and 12 of 44 of Ir, against 4% of all others.", "We haven't compared a gradient at W with measurement, so the known error doesn't cover it.", "The remaining notes are on the crystal's structure and ground state.", "The gap in r²SCAN is typically 20 to 30% too narrow, by our tests."], "values": {"sites": {"Ni": {"Vzz_1e21_V_per_m2": -19.4, "asymmetry": 0.0, "isotope": "61Ni", "quadrupole_coupling_size_MHz": 75.9, "highest_NQR_line_MHz": 38.0}, "W": {"Vzz_1e21_V_per_m2": -20.7, "asymmetry": 0.0}, "C": {"Vzz_1e21_V_per_m2": -5.04, "asymmetry": 0.12}, "N": {"Vzz_1e21_V_per_m2": -3.27, "asymmetry": 0.48, "Vzz_axis": "towards a neighbouring C", "isotope": "14N", "quadrupole_coupling_size_MHz": 1.62, "highest_NQR_line_MHz": 1.41}}}, "structure": {"cell": {"a": 10.865, "c": 12.64}, "sites": [["Ni", "8h", 0.1852, 0.6852, 0], ["W", "4a", 0, 0, 0.25], ["C", "32m", 0.0658, 0.1492, 0.3452], ["N", "32m", 0.1061, 0.2252, 0.3992]], "relaxed_in": "r²SCAN", "starting_structure": "a measured one from the Crystallography Open Database"}, "ground_state": {"method": "r²SCAN", "program": "our DFT code", "energy_above_hull_meV_per_atom": 420, "magnetic_order": "none"}, "notes_on_the_results": {"notes": ["By Löwdin's projections, N's p orbital along the axis of Vzz holds 1.41 electrons, and the two across it 1.24 each on average. These counts move charge from anions to cations, so they compare only between sites with like neighbours, and to about 0.03 electron. In our tests an imbalance of under 0.2 electron followed the gradient poorly."]}, "run_times": {"this_property": ["Our DFT code, r²SCAN single point with electric field gradients (38 atoms, 75 k-points): 10 s on 16 vCPUs (AMD EPYC).", "Our DFT code, r²SCAN single point (38 atoms, 75 k-points): 17 s on 16 vCPUs (AMD EPYC).", "Together these used 7.2 vCPU-minutes."]}}